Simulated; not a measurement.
{"material": "amorphous SiO₂/largely crystalline HfO₂ with an oxide layer of 50% Al and 50% Ra", "family": "dipole layers between amorphous silica and largely crystalline hafnia", "design": {"dopant": "Ra", "codopant": "Al", "share": 50}, "added_cations_1e14_per_cm2": {"Al": 3.63, "Ra": 3.63}, "method": "Learned potentials made this structure. NEP89 quenched the two films, and PET-MAD relaxed them, and then, with every mass set to 25 u, melted the middle of the stack at 5000 K, held it at 3200 K for 4.5 ps, cooled it to 1400 K in 9 ps and then to 100 K, and relaxed it. r²SCAN at 500 eV (PAW, Γ point, dipole correction) then relaxed it for up to 12 steps, towards 0.12 eV/Å. Atoms tagged 0 stayed where the potentials put them, and those tagged 2 moved as one body. The undoped stacks' and crystalline oxides' values were calculated beforehand in the DFT code, with the same PAW files. A threshold shift is the vacuum step of a blank, which is the same stack with a layer of HfO₂, less this stack's.", "check_against_measurements": "This method missed its check: for six elements, differences between mean shifts were 0.32 V off, where 0.25 was allowed and predicting no change gives 0.44. That supports a large change's direction, and not its size. The other quantities are unchecked. Measured with Al alone, in other stacks: +40 mV for each 10¹⁴/cm² (Suarez-Segovia et al., IEEE Electron Device Letters), and +0.12 V for 0.56 nm of its oxide (Zheng et al., IEEE Transactions on Electron Devices, 2022). No measured shift was compared for Ra.", "limits": "There is no silicon channel, gate metal or fixed charge, and the layer was put at the interface by hand. The potentials have no explicit long-range electrostatics. PET-MAD's energies favour large dipoles more than r²SCAN's do, so it probably exaggerates differences between layers. The slab's free faces can set its gap. The melt's height is fixed by an assumed volume for each oxide, which the added thickness mostly repeats.", "note": "This is one small glass. Its step scatters from glass to glass by 0.6 to 1.2 V, depending on the layer, so only the mean of many is a prediction. A state's shares are as the DFT code divides it among the atoms, and another division would give other shares.", "zero_of_the_shifts": "The blank only adds HfO₂ to HfO₂, which should shift nothing, yet its vacuum step lies 0.26 ± 0.05 V from that of the stack with no layer, for an unknown cause. So the zero of these shifts is unsure by about that much, and those from the blank were mostly more negative than the measured ones.", "threshold_shift_of_all_cells_V": {"mean": -0.494, "standard_error": 0.077, "cells": 127, "mean_from_the_stack_with_no_layer": -0.227}, "r2SCAN": {"vacuum_step_hafnia_less_silica_eV": -0.545, "slab_gap_eV": 3.51, "highest_filled_state_shares": {"Si": 0.0, "O": 0.94, "Hf": 0.05, "Al": 0.0, "Ra": 0.01}, "lowest_empty_state_shares": {"Si": 0.1, "O": 0.66, "Hf": 0.01, "Al": 0.12, "Ra": 0.11}, "threshold_shift_V": -1.149, "largest_force_left_eV_per_angstrom": 0.115, "dopants": {"Al": {"effective_coordination_number": 3.73, "oxygen_bond_angstrom": 1.751, "share_of_its_oxygens_on_Si": 0.57, "share_of_its_oxygens_on_Hf": 0.43}, "Ra": {"effective_coordination_number": 5.08, "oxygen_bond_angstrom": 2.78, "share_of_its_oxygens_on_Si": 0.19, "share_of_its_oxygens_on_Hf": 0.75}}, "Si_O_Si_bridges": 43, "oxygens_on_one_Si": 10, "O_O_bonds": 0}, "structure_from_the_learned_potentials": {"cell_angstrom": [10.5, 10.5, 30.0], "elements": "Si O O O O O Si O O O O O Si Si O Si O O O Si O O O Si O Si Si Si O O Si Si O Si Si Si O O O Si Si O Si O O Si O O O O O Si O Si O O O O Si O Si O Si O O O O O O O O O O O O O O O Hf Hf O O O O O Hf Hf Hf Hf O O O O O O O Hf O Hf Hf O Hf O Hf Hf O O O O O Hf O O O O O O Hf O O O Hf O O Hf Hf O Hf O O Hf O Hf Hf O Hf O O O O O O Hf Hf O O Al O Ra O Al O Ra Al O Ra O O Al O O Ra", "tags": "110111110011111110000100100001110110001000001000001010101010001011100111111222121221212111212211212222212221112112122112121111122212212211122211111111111111111111", "positions_angstrom": [[9.981, 1.317, 11.809], [7.85, 3.661, 15.856], [5.498, 1.942, 8.008], [5.969, 8.08, 12.112], [8.374, 1.553, 11.99], [4.07, 7.358, 10.304], [3.525, 5.964, 9.726], [0.418, 1.861, 13.012], [8.62, 5.064, 6.908], [3.021, 6.167, 8.214], [2.969, 0.952, 12.516], [6.534, 3.404, 10.991], [5.116, 8.476, 10.789], [6.921, 2.288, 12.11], [4.595, 4.813, 9.995], [1.0, 6.573, 10.798], [4.214, 3.414, 12.275], [2.45, 4.68, 6.005], [6.457, 4.384, 8.237], [3.416, 8.642, 6.469], [3.221, 0.674, 7.648], [8.075, 5.863, 9.504], [1.993, 8.897, 7.265], [6.089, 3.212, 7.186], [7.019, 1.178, 15.096], [8.752, 9.887, 7.53], [2.376, 6.126, 6.699], [6.188, 8.374, 8.02], [5.011, 3.895, 6.182], [3.892, 1.636, 10.129], [5.218, 4.294, 11.39], [4.224, 0.847, 11.513], [9.232, 0.253, 6.231], [8.711, 6.462, 10.83], [6.794, 2.817, 15.023], [0.744, 7.982, 7.792], [3.233, 3.182, 8.001], [9.786, 8.64, 7.703], [0.843, 7.726, 9.469], [7.53, 5.58, 8.024], [8.826, 3.444, 6.809], [0.48, 1.343, 7.848], [0.002, 1.269, 6.288], [3.533, 9.895, 5.439], [2.218, 5.582, 10.608], [3.462, 3.5, 6.401], [7.404, 2.807, 6.338], [4.726, 8.61, 7.402], [8.807, 0.345, 8.849], [3.287, 2.171, 5.494], [5.433, 5.56, 12.395], [3.953, 1.818, 8.55], [10.218, 10.235, 11.798], [2.821, 0.724, 6.042], [1.746, 0.383, 14.823], [9.991, 2.781, 5.882], [5.75, 1.131, 12.086], [9.069, 2.975, 8.351], [6.485, 6.687, 12.861], [6.768, 6.92, 7.602], [9.789, 1.638, 8.908], [0.836, 6.633, 6.861], [1.918, 1.469, 13.648], [7.237, 9.408, 7.356], [4.263, 9.784, 11.101], [10.389, 1.922, 10.37], [5.149, 3.11, 15.205], [3.229, 7.18, 5.788], [1.272, 0.677, 5.528], [7.898, 6.196, 12.2], [6.009, 5.421, 20.132], [6.183, 8.665, 9.598], [3.807, 3.659, 18.844], [1.209, 3.24, 19.49], [9.154, 1.831, 20.86], [9.992, 5.397, 24.512], [1.935, 5.403, 24.551], [7.503, 3.654, 22.743], [2.644, 1.903, 19.054], [0.787, 0.147, 24.132], [8.813, 3.336, 18.755], [10.029, 3.646, 22.555], [1.936, 8.896, 24.551], [6.2, 2.22, 20.43], [4.736, 5.409, 24.493], [10.093, 10.397, 20.424], [3.367, 8.901, 23.017], [9.987, 3.896, 20.394], [2.005, 5.25, 19.236], [2.323, 9.373, 17.17], [4.738, 1.908, 24.495], [8.901, 8.063, 10.744], [10.029, 7.148, 22.555], [4.778, 7.153, 22.535], [3.652, 1.94, 20.897], [6.801, 10.349, 19.914], [8.62, 5.404, 23.039], [0.003, 5.549, 18.777], [8.619, 1.904, 23.039], [0.787, 7.149, 24.134], [7.505, 7.156, 22.744], [6.028, 0.157, 24.127], [4.737, 8.906, 24.491], [2.465, 9.133, 19.114], [0.788, 3.648, 24.134], [2.249, 0.149, 22.733], [4.777, 3.652, 22.538], [8.846, 8.849, 20.903], [0.78, 8.574, 20.078], [2.049, 4.819, 17.216], [6.029, 3.655, 24.126], [1.36, 0.445, 19.594], [3.864, 8.976, 20.824], [7.177, 5.406, 24.556], [7.004, 3.166, 13.444], [2.251, 3.652, 22.736], [9.992, 8.905, 24.511], [7.591, 8.984, 18.638], [8.721, 5.406, 20.918], [1.938, 1.898, 24.551], [9.028, 0.153, 18.713], [6.029, 7.156, 24.124], [0.876, 5.486, 20.942], [3.899, 0.21, 18.895], [4.733, 7.027, 20.314], [4.983, 3.815, 20.497], [7.06, 9.446, 16.747], [3.368, 1.901, 23.019], [7.179, 1.908, 24.561], [7.501, 0.158, 22.745], [3.834, 4.113, 16.692], [7.176, 8.908, 24.557], [3.367, 5.404, 23.019], [5.031, 0.338, 20.515], [2.248, 7.151, 22.732], [8.619, 8.907, 23.038], [8.842, 7.513, 18.647], [3.567, 5.136, 14.912], [3.068, 7.12, 19.036], [4.776, 0.154, 22.538], [9.996, 1.898, 24.508], [10.027, 0.145, 22.552], [9.965, 6.973, 20.317], [7.705, 1.708, 19.148], [1.007, 7.732, 11.903], [2.673, 1.92, 17.038], [3.9, 3.741, 13.945], [2.436, 2.841, 14.304], [0.04, 3.252, 16.377], [4.524, 10.451, 15.876], [10.44, 8.778, 10.992], [6.627, 7.126, 14.379], [8.061, 9.406, 14.126], [2.848, 0.297, 16.228], [3.532, 5.34, 20.882], [7.461, 5.461, 17.772], [6.412, 1.64, 17.672], [4.991, 5.513, 17.227], [6.086, 0.434, 16.45], [10.159, 5.702, 10.912], [5.928, 7.916, 19.013], [4.211, 7.563, 15.88]]}, "structure_after_r2SCAN": {"cell_angstrom": [10.5, 10.5, 30.0], "elements": "Si O O O O O Si O O O O O Si Si O Si O O O Si O O O Si O Si Si Si O O Si Si O Si Si Si O O O Si Si O Si O O Si O O O O O Si O Si O O O O Si O Si O Si O O O O O O O O O O O O O O O Hf Hf O O O O O Hf Hf Hf Hf O O O O O O O Hf O Hf Hf O Hf O Hf Hf O O O O O Hf O O O O O O Hf O O O Hf O O Hf Hf O Hf O O Hf O Hf Hf O Hf O O O O O O Hf Hf O O Al O Ra O Al O Ra Al O Ra O O Al O O Ra", "tags": "110111110011111110000100100001110110001000001000001010101010001011100111111222121221212111212211212222212221112112122112121111122212212211122211111111111111111111", "positions_angstrom": [[9.888, 1.279, 11.818], [7.629, 3.465, 15.978], [5.498, 1.942, 8.008], [5.985, 8.051, 12.094], [8.275, 1.457, 12.01], [4.099, 7.298, 10.291], [3.531, 5.914, 9.728], [0.303, 1.836, 13.02], [8.62, 5.064, 6.908], [3.021, 6.167, 8.214], [2.833, 0.9, 12.486], [6.468, 3.321, 11.053], [5.108, 8.446, 10.798], [6.821, 2.188, 12.168], [4.57, 4.735, 10.006], [0.992, 6.526, 10.771], [4.126, 3.41, 12.321], [2.45, 4.68, 6.005], [6.457, 4.384, 8.237], [3.416, 8.642, 6.469], [3.221, 0.674, 7.648], [8.071, 5.84, 9.502], [1.993, 8.897, 7.265], [6.089, 3.212, 7.186], [6.722, 1.021, 15.176], [8.752, 9.887, 7.53], [2.376, 6.126, 6.699], [6.188, 8.374, 8.02], [5.011, 3.895, 6.182], [3.859, 1.584, 10.119], [5.167, 4.241, 11.435], [4.121, 0.781, 11.525], [9.232, 0.253, 6.231], [8.709, 6.422, 10.842], [6.582, 2.665, 15.104], [0.744, 7.982, 7.792], [3.233, 3.182, 8.001], [9.786, 8.64, 7.703], [0.85, 7.677, 9.443], [7.53, 5.58, 8.024], [8.826, 3.444, 6.809], [0.48, 1.343, 7.848], [0.002, 1.269, 6.288], [3.533, 9.895, 5.439], [2.21, 5.538, 10.581], [3.462, 3.5, 6.401], [7.404, 2.807, 6.338], [4.726, 8.61, 7.402], [8.807, 0.345, 8.849], [3.287, 2.171, 5.494], [5.431, 5.532, 12.379], [3.953, 1.818, 8.55], [10.192, 10.212, 11.77], [2.821, 0.724, 6.042], [1.56, 0.283, 14.79], [9.991, 2.781, 5.882], [5.632, 1.061, 12.111], [9.069, 2.975, 8.351], [6.475, 6.658, 12.86], [6.768, 6.92, 7.602], [9.789, 1.638, 8.908], [0.836, 6.633, 6.861], [1.789, 1.403, 13.659], [7.237, 9.408, 7.356], [4.189, 9.716, 11.1], [10.314, 1.927, 10.392], [4.959, 3.018, 15.261], [3.229, 7.18, 5.788], [1.272, 0.677, 5.528], [7.896, 6.165, 12.206], [5.65, 5.296, 20.267], [6.16, 8.678, 9.591], [3.486, 3.506, 18.91], [0.865, 3.15, 19.517], [8.816, 1.71, 20.984], [9.652, 5.284, 24.617], [1.595, 5.289, 24.656], [7.163, 3.541, 22.848], [2.29, 1.79, 19.124], [0.447, 0.034, 24.237], [8.488, 3.202, 18.889], [9.689, 3.533, 22.659], [1.596, 8.783, 24.656], [5.841, 2.108, 20.526], [4.396, 5.295, 24.598], [9.761, 10.267, 20.535], [3.027, 8.788, 23.121], [9.662, 3.784, 20.494], [1.68, 5.156, 19.295], [1.952, 9.288, 17.253], [4.398, 1.795, 24.599], [8.925, 8.011, 10.731], [9.689, 7.035, 22.66], [4.438, 7.04, 22.639], [3.286, 1.829, 20.996], [6.451, 10.23, 20.056], [8.28, 5.291, 23.144], [-0.326, 5.448, 18.822], [8.279, 1.791, 23.144], [0.447, 7.036, 24.238], [7.165, 7.043, 22.848], [5.688, 0.043, 24.231], [4.396, 8.793, 24.595], [2.118, 9.025, 19.188], [0.448, 3.535, 24.238], [1.909, 0.035, 22.838], [4.436, 3.538, 22.643], [8.509, 8.725, 21.014], [0.44, 8.467, 20.169], [1.821, 4.817, 17.279], [5.689, 3.542, 24.231], [1.02, 0.332, 19.706], [3.518, 8.868, 20.922], [6.836, 5.293, 24.661], [6.877, 3.016, 13.528], [1.911, 3.538, 22.841], [9.652, 8.792, 24.616], [7.231, 8.883, 18.743], [8.397, 5.296, 21.004], [1.598, 1.785, 24.656], [8.682, 0.027, 18.839], [5.689, 7.043, 24.228], [0.534, 5.382, 21.003], [3.554, 0.103, 18.989], [4.393, 6.91, 20.399], [4.616, 3.7, 20.591], [6.708, 9.307, 16.842], [3.028, 1.788, 23.124], [6.839, 1.794, 24.666], [7.161, 0.045, 22.849], [3.575, 4.046, 16.739], [6.836, 8.794, 24.662], [3.027, 5.29, 23.124], [4.67, 0.232, 20.615], [1.908, 7.038, 22.836], [8.279, 8.794, 23.142], [8.533, 7.458, 18.729], [3.421, 5.079, 14.962], [2.748, 7.024, 19.124], [4.436, 0.041, 22.642], [9.656, 1.785, 24.612], [9.687, 0.032, 22.657], [9.625, 6.868, 20.39], [7.375, 1.588, 19.281], [1.028, 7.677, 11.884], [2.242, 1.772, 17.119], [3.764, 3.687, 13.999], [2.326, 2.75, 14.329], [-0.226, 3.308, 16.6], [4.2, 10.363, 15.991], [10.435, 8.734, 11.046], [6.578, 7.061, 14.386], [7.968, 9.322, 14.387], [2.52, 0.187, 16.296], [3.172, 5.217, 20.972], [7.215, 5.335, 17.905], [6.109, 1.469, 17.788], [4.713, 5.372, 17.382], [5.773, 0.316, 16.53], [10.154, 5.655, 10.908], [5.594, 7.789, 19.106], [4.106, 7.502, 16.011]]}, "run_times": ["melt and quench of 2 cells with the learned potential PET-MAD, 64 runs (162 atoms): 1,942 to 4,843 s each on 4 vCPUs (AMD EPYC, Intel Xeon).", "r²SCAN relaxation, 128 runs (162 atoms): 213 to 3,487 s each on 16 vCPUs (AMD EPYC, Intel Xeon).", "HSE06 single point, 4 runs (162 atoms): 489 to 642 s each on 16 vCPUs (AMD EPYC)."]}